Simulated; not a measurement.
{"formula": "YNi4Al8", "space_group": "I4/mmm", "property": "surface energy and work function", "of": {"face": "(1 0 1)", "terminations": ["half a plane of Al, with Al at 0.29 Å and Ni2Al2 at 0.97 Å beneath it as cut", "half a plane of Al, with YNi2Al2 at 1.21 Å beneath it as cut"]}, "method": {"name": "r²SCAN on a slab", "program": "dft", "known_error": "In our r²SCAN tests, work functions were 0.2 eV too low on average and up to 0.7 (37 faces of 16 crystals), and five elements' mean surface energies within 21% of measurement; compounds' are untested."}, "notes": ["The slab has no spin, so any moment that Ni would take up at the face is left out.", "The surface stress is rough: in our test on one face of a metal, it went from 0.8 to 1.9 N/m with the mesh and the thickness.", "The cut leaves half of one plane on each side, and a face that ends in a whole plane can have very different values.", "The cut breaks 23.6 Al–Al (2.69 to 3.15 Å), 18.9 Ni–Al (2.49 to 2.61 Å), 11.8 Y–Al (2.94 to 3.16 Å), 4.7 Ni–Ni (2.53 Å) and 4.7 Y–Ni (3.27 Å) bonds per nm², for the two new faces together.", "The slab's two sides differ, so its energy and stress are their means, and any pair of numbers is in the order of the terminations.", "The slab is bare and stoichiometric. A learned potential (PET-OMat) chose its cut and starting positions, from which r²SCAN relaxed it, with its middle held. A reconstruction may have been missed, and no other thickness was tried."], "structure": {"cell": {"a": 8.539, "c": 5.051}, "sites": [["Y", "2a", 0, 0, 0], ["Ni", "8f", 0.25, 0.25, 0.25], ["Al", "8i", 0.3442, 0, 0], ["Al", "8j", 0.2774, 0.5, 0]], "relaxed_in": "r²SCAN", "starting_structure": "a calculated one from the Alexandria database", "slab": {"atoms": 78, "thickness_A": 13.0, "surface_cell": {"a": 8.54, "b": 9.92, "gamma": 90.0}}}, "values": {"mean_surface_energy_J_per_m2": 1.8, "work_function_eV": [4.3, 4.03], "mean_tensile_surface_stress_averaged_over_directions_N_per_m": 1.2, "outer_atoms_move_out_from_slab_middle_A": [{"Al": -0.17}, {"Al": -0.13}]}, "ground_state": {"method": "r²SCAN", "program": "dft", "energy_above_hull_meV_per_atom": 6, "magnetic_order": "none"}, "notes_on_the_results": {"notes": ["Another cut of this face gives 1.78 J/m², as the mean of its two sides."]}, "run_times": {"this_property": ["The learned potential PET-OMat, first guess at the structure, which DFT may not use (13 atoms): 9 s on 4 vCPUs (AMD EPYC).", "The learned potential PET-OMat, screening and relaxations of candidate slabs, 3 runs (at most 112 atoms): from 48 s (1 face) to 3.6 min (12 faces) on 16 vCPUs (AMD EPYC), summing to 5.9 min.", "r²SCAN relaxation in a fixed cell, 6 runs (cell with vacuum): from 31 s (26 atoms, 64 k-points, 4 steps) to 4.0 min (78 atoms, 20 k-points, 5 steps) on 16 vCPUs (Intel Xeon), summing to 9.2 min.", "r²SCAN single point, 12 runs: from 13 s (13 atoms, 11×11×11 k-mesh) to 4.7 min (78 atoms, 42 k-points, cell with vacuum) on 16 vCPUs (Intel Xeon), summing to 20 min.", "Together these used 9.3 vCPU-hours.", "These runs were for 6 cuts of its faces together."]}}